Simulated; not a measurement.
{"property": "XPS core-level shifts at a defect", "host": "zinc-blende AlAs", "formula": "AlAs", "space_group": "F-43m", "defect": "Be on a site of Al next to O on a site of As", "symbol": "Be_Al–O_As(0)", "charge": 0, "series": ["Core-level shifts of O in zinc-blende AlAs", "Core-level shifts of Be in zinc-blende AlAs", "Core-level shifts of the host's atoms around a guest on a site of Al next to O on a site of As in zinc-blende AlAs"], "method": "Every value is calculated by DFT, and not measured, in the plane-wave PAW program VASP 6.6.1. The cell has 216 sites, on a lattice from r²SCAN in our DFT code, with one mean-value k-point, a cutoff of 410 eV and the PAW files Al_GW, As_GW, Be_GW and O. The start is the lowest state of this charge in an earlier search of many sites, shapes and spins, in r²SCAN and HSE06. Its relaxation is in the meta-GGA r²SCAN, as a closed shell. That state's bonds, charges and core levels are used to choose at most three atoms, within 5.5 Å of the defect. On that structure, r²SCAN, the screened hybrid HSE06 and the GGA PBEsol give each one's binding energy as the difference of two total energies (ΔSCF), without and with a whole core hole. Its electron leaves the cell, the valence electrons relax, and the atoms and the other core electrons are held. The hole has no spin, and there is no spin–orbit coupling. Such an energy holds a constant of the PAW file, so only its shift is given, from a reference in the same supercell. Our own code aligns each cell with the perfect one by its far atoms' core levels, and takes out the potential of a charged defect's images, as Kumagai and Oba's point charges (Phys. Rev. B 89, 195205) in the crystal's calculated static permittivity. Bader charges are from critic2, with the smooth valence density summed in the whole density's basins, so they can differ from all-electron ones. The warm-ups start from neutral atoms' density, which in a charged cell draws a harmless warning from VASP's mixer (BRMIX).", "definitions": "A positive shift is to a higher binding energy. It's that between two peaks of one sample, with one Fermi level, in the limit of few defects. A defect that moves the Fermi level also moves all the peaks together, which isn't counted. A charged defect's own potential is counted, with no screening by free carriers or by a nearby defect of the other sign. The initial-state part is from the Kohn–Sham core level in the ground state, and the screening part is the rest, which is negative where the electrons screen the hole better than at the reference. The final state is the one that an SCF with a closed shell reached, and there are no satellites, widths or intensities. Few atoms lie beside a dilute defect, so a shift doesn't show that its peak could be seen. A small v is a vacancy.", "lab_check": "This method missed its lab check, whose mark was a mean miss of 25%. On 36 shifts of a host's atom with one or two known bonds changed, r²SCAN's mean miss was 0.63 eV, or 56% of the measured shifts' mean size (59% in HSE06 and 52% in PBEsol). Of the 34 that were measured at 0.3 eV or more, it gave 33 the right sign and 1 almost no shift, but it gave the smaller shift of Si–H in silicon the wrong sign. All are lines of O, C, Si, Ge or As, so no metal's line was checked, and none was measured at a lone defect in a bulk crystal. They are of the same bond at a surface, at an interface or in a film, where its strain, screening and charge differ. Our shift was too large in 13 of the 14 where our defect was charged (mostly O–H), and too small in 15 of the 22 where it was neutral. On 6 shifts between two forms of a guest, mostly in heavily doped or implanted samples, r²SCAN's mean miss was 2.55 eV (89%), with every sign right. Most of that miss is from two shifts in SiO₂ between forms of opposite charge, which it made about 2.5 times too large.", "known_error": "In our tests in r²SCAN, a cell about twice as large moved 35 shifts at 16 charged defects by a mean 0.02 eV (1.5% of their mean size) and at most 0.08, and 12 shifts at 6 neutral ones by a mean 0.04 eV (6%) and at most 0.15, at a deep defect in silicon. A cutoff of 600 eV with harder PAW files for the light elements moved 20 shifts by a mean 0.01 eV (0.7%). Like atoms' core levels in the perfect cells differ by up to 0.04 eV, and mostly by under 0.01, so a shift of under 0.1 eV means little. Searching 61 defects again, with three times the random moves, found a lower state at 7 of their 183 stable charges (4%).", "notes": ["With one k-point, atoms that should be alike beside a deep defect in silicon can differ in their places and shifts, and the most shifted of them is the one given. This host has shown the same error.", "For Be 1s, r²SCAN's initial-state shifts are rough, and so are its screening parts. The whole shifts aren't affected.", "In our tests on a few gas molecules, the frozen core of this PAW file for Al put two Al 2p shifts a mean 0.15 eV (12%) off all-electron ΔSCF's in PySCF."], "lines": [{"line": "O 1s", "atom": "O1", "which": "the defect's own O", "neighbours_in_r²SCAN": "3 Al at 1.92 Å", "Bader_charge_in_r²SCAN_e": -1.72, "against": "the line of O_As(+1) in the same crystal", "shift_eV": {"r²SCAN": -0.27, "HSE06": -0.28, "PBEsol": -0.25}, "agreement_between_methods": "The three methods agree on the sign. They span 0.03 eV, or 11% of their mean size.", "parts_in_r²SCAN_eV": {"initial_state": -0.34, "screening": 0.07}, "alignment_and_images_included_in_r²SCAN_eV": -0.24, "reference_sites_in_r²SCAN": [{"neighbours": "3 Al at 1.93 Å", "Bader_charge_e": -1.73}]}, {"line": "Be 1s", "atom": "Be2", "which": "the defect's own Be", "neighbours_in_r²SCAN": "3 As at 2.21 Å", "Bader_charge_in_r²SCAN_e": 1.54, "against": "the line of Be_Al(-1) in the same crystal", "shift_eV": {"r²SCAN": 0.79, "HSE06": 0.82, "PBEsol": 0.74}, "agreement_between_methods": "The three methods agree on the sign. They span 0.08 eV, or 10% of their mean size.", "alignment_and_images_included_in_r²SCAN_eV": 0.2, "reference_sites_in_r²SCAN": [{"neighbours": "4 As at 2.31 Å", "Bader_charge_e": 1.53}]}, {"line": "Al 2p", "atom": "Al5", "which": "the Al whose bonds the defect changes most, or one of several such, which is on or near a site of its own, 1.9 Å from the nearest part of the defect", "neighbours_in_r²SCAN": "1 O at 1.92 Å and 3 As at 2.46 to 2.52 Å", "Bader_charge_in_r²SCAN_e": 2.09, "against": "the line of Al in the perfect crystal", "shift_eV": {"r²SCAN": 0.95, "HSE06": 0.96, "PBEsol": 0.86}, "agreement_between_methods": "The three methods agree on the sign. They span 0.10 eV, or 11% of their mean size.", "parts_in_r²SCAN_eV": {"initial_state": 0.79, "screening": 0.16}, "alignment_and_images_included_in_r²SCAN_eV": -0.05, "reference_sites_in_r²SCAN": [{"neighbours": "4 As at 2.46 Å", "Bader_charge_e": 1.99}]}], "structure_in_r²SCAN": {"shape": "One O lies 0.62 Å from a 4-fold site of As, with 3 Al at 1.92 Å. One Be lies 0.62 Å from a 4-fold site of Al, with 3 As at 2.21 Å. Those two atoms are 3.69 Å apart.", "largest_force_eV_per_Å": 0.03, "triplet_above_the_closed_shell_at_this_structure_and_k_point_eV": 1.98, "nearest_and_most_shifted_atoms": {"columns": "atom, x, y and z (Å from the defect's middle), Bader charge (e), and initial-state shift (eV; Al 2p, As 3d, Be 1s and O 1s) from its own site in the perfect crystal, or for one of the defect's own atoms from its reference", "rows": ["O1 -1.066 -1.066 1.066 -1.72 -0.34", "Be2 1.066 1.066 -1.066 +1.54 +0.57", "Al3 0.353 -1.980 1.981 +2.09 +0.79", "Al4 -1.981 -1.980 -0.353 +2.09 +0.79", "Al5 -1.981 0.353 1.981 +2.09 +0.79", "As6 2.082 2.085 0.606 -2.04 -0.16", "As7 2.082 -0.606 -2.085 -2.04 -0.16", "As8 -0.607 2.084 -2.084 -2.05 -0.16", "As9 -0.753 -3.535 3.535 -1.99 +0.02", "As10 -3.536 -0.752 3.535 -1.99 +0.02", "As11 -3.536 -3.535 0.752 -1.99 +0.02", "Al12 0.717 3.553 -3.553 +1.99 -0.07", "Al13 3.552 0.719 -3.553 +1.98 -0.07", "Al14 3.552 3.553 -0.718 +1.98 -0.07", "As15 1.992 -3.414 0.713 -1.97 +0.09", "As16 1.992 -0.712 3.414 -1.97 +0.09", "As17 -0.714 -3.414 -1.994 -1.96 +0.10", "As18 -0.714 1.994 3.415 -1.96 +0.10"]}, "references": {"Be_Al(-1)": "One Be lies on a 4-fold site of Al, with 4 As at 2.31 Å.", "O_As(+1)": "One O lies 0.59 Å from a 4-fold site of As, with 3 Al at 1.93 Å."}, "primitive_cell_Å": ["2.8394 -2.8394 0.0000", "-2.8394 0.0000 -2.8393", "2.8394 2.8394 0.0000"], "supercell_matrix": [[-3, -6, -3], [-3, 0, 3], [-3, 0, -3]], "nearest_image_Å": 17}, "run_times": ["r²SCAN relaxation in VASP, with core levels and a triplet's single point, 3 runs (216 atoms): 994 to 1,642 s each on 16 vCPUs (AMD EPYC).", "r²SCAN relaxation of the perfect cell in VASP, with core levels (216 atoms): 523 s on 16 vCPUs (AMD EPYC).", "r²SCAN single point in VASP, and its Bader charges in critic2, 4 runs (216 atoms): 444 to 649 s each on 16 vCPUs (AMD EPYC, Intel Xeon).", "r²SCAN single points without a core hole and with each, in VASP, from a semilocal warm-up, 5 runs (216 atoms): 763 to 1,642 s each on 16 vCPUs (AMD EPYC, Intel Xeon).", "HSE06 single point without a core hole, in VASP, from a semilocal warm-up, 4 runs (216 atoms): 1,238 to 2,062 s each on 16 vCPUs (AMD EPYC, Intel Xeon).", "HSE06 single point with a core hole, in VASP, from a semilocal warm-up, 7 runs (216 atoms): 1,483 to 2,755 s each on 16 vCPUs (AMD EPYC, Intel Xeon).", "PBEsol single points without a core hole and with each, in VASP, from a semilocal warm-up, 5 runs (216 atoms): 350 to 662 s each on 16 vCPUs (AMD EPYC, Intel Xeon).", "PBEsol single point without a core hole, in VASP, from a semilocal warm-up (216 atoms): 235 s on 16 vCPUs (AMD EPYC)."]}